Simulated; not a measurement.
{"formula": "ScTiSbO6", "space_group": "P-31c", "property": "Seebeck coefficient against doping and temperature", "of": {"carriers": "holes"}, "method": {"name": "Boltzmann equation at a constant relaxation time, on HSE06's bands with spin–orbit coupling, as our own script fitted them to its levels and r²SCAN's", "program": "The DFT code and BoltzTraP2 26.3.1", "known_error": "In our only tests with gaps over 1 eV in r²SCAN, on three oxides and TiCoSb, whose gaps reach 2.2 eV, it fell short of all 14 measured coefficients, typically by a third. Our checks add no k-points between the lines that a note describes, so a value can occasionally be off by several times what they show, above all where many bands cross near an edge, as in a supercell."}, "notes": ["Each mass is that of one parabolic band with as many holes and the same conductivity or Seebeck coefficient.", "The values without an axis are for grains of all orientations side by side.", "While one sign of carrier conducts, the coefficient depends on how the relaxation time changes with energy, and not on its length. The second set of values has scattering in proportion to the density of states, which in doped crystals missed measurements by more, nearly always falling short, and sometimes had the wrong sign.", "Doping only moves the Fermi level in the static crystal's bands, which is crude at 10²¹ per cm³. Phonon drag and polarons are left out, and whether the crystal can be so doped or so heated isn't calculated.", "The remaining notes are on the crystal's structure and ground state.", "In a wide-gap oxide of Ti, V, Nb, Ta, Mo or W, the gap in r²SCAN is typically 0 to 15% below the measured edge of absorption, by our tests."], "caution": "Some of these results are doubtful; see the notes after them.", "values": {"net_doping_per_cm3": [1e+18, 1e+19, 1e+20, 1e+21], "seebeck_coefficient_microvolt_per_K": {"300 K": [731, 532, 335, 153], "600 K": [822, 624, 426, 234], "900 K": [867, 669, 471, 274]}, "seebeck_coefficient_with_scattering_by_density_of_states_microvolt_per_K": {"300 K": [695, 496, 298, 104], "600 K": [772, 574, 376, 183], "900 K": [827, 629, 431, 237]}, "seebeck_coefficient_by_axis_microvolt_per_K": {"a": {"300 K": [788, 590, 391, 196], "600 K": [853, 655, 456, 258], "900 K": [883, 684, 486, 287]}, "c": {"300 K": [714, 516, 319, 136], "600 K": [808, 610, 412, 221], "900 K": [859, 660, 462, 267]}}, "conductivity_over_relaxation_time_1e18_per_ohm_m_s": {"300 K": [0.01, 0.1, 1.0, 9.1], "600 K": [0.0078, 0.078, 0.78, 7.4], "900 K": [0.0064, 0.064, 0.64, 6.1]}, "conductivity_over_relaxation_time_by_axis_1e18_per_ohm_m_s": {"a": {"300 K": [0.0034, 0.034, 0.34, 3.9], "600 K": [0.0037, 0.037, 0.37, 3.8], "900 K": [0.0034, 0.034, 0.34, 3.4]}, "c": {"300 K": [0.024, 0.24, 2.3, 19], "600 K": [0.016, 0.16, 1.6, 14], "900 K": [0.012, 0.12, 1.2, 12]}}, "fermi_level_below_the_valence_band_top_eV": {"300 K": [-0.17, -0.11, -0.05, 0.03], "600 K": [-0.39, -0.27, -0.15, -0.02], "900 K": [-0.63, -0.45, -0.27, -0.08]}, "conductivity_mass_in_electron_masses": {"300 K": [2.8, 2.8, 2.8, 3.1], "600 K": [3.6, 3.6, 3.6, 3.8], "900 K": [4.4, 4.4, 4.4, 4.6]}, "seebeck_mass_in_electron_masses": {"300 K": [6.3, 6.3, 6.3, 6.3], "600 K": [6.4, 6.4, 6.4, 6.4], "900 K": [6.0, 6.0, 6.0, 6.0]}, "highest_power_factor_over_relaxation_time_1e10_W_per_m_K2_s": {"300 K": 21, "600 K": 40, "900 K": 46}, "doping_at_that_power_factor_per_cm3": {"300 K": 1e+21, "600 K": 1e+21, "900 K": 1e+21}, "seebeck_coefficient_at_that_power_factor_microvolt_per_K": {"300 K": 153, "600 K": 234, "900 K": 274}, "gap_of_these_bands_eV": 4.44}, "structure": {"cell": {"a": 5.103, "c": 9.12}, "sites": [["Sc", "2b", 0, 0, 0], ["Ti", "2c", "1/3", "2/3", 0.25], ["Sb", "2d", "2/3", "1/3", 0.25], ["O", "12i", 0.0025, 0.3497, 0.1334]], "relaxed_in": "r²SCAN", "starting_structure": "a calculated one from the Alexandria database"}, "ground_state": {"method": "r²SCAN", "program": "dft", "energy_above_hull_meV_per_atom": 58, "magnetic_order": "none"}, "notes_on_the_results": {"notes": ["The bands are r²SCAN's, corrected by a fit to HSE06's own levels at 38 k-points. Near the edges the fit misses a point that is left out of it by about 5 meV, on average.", "The bands have a gap of 4.44 eV, against a gap of 3.19 eV in r²SCAN with spin–orbit coupling.", "Within 0.3 eV of their top, the valence bands have maxima at Γ (one valley), at Γ (one valley, shared by 2 bands, 0.06 eV lower) and at L (3 valleys, 0.16 eV lower). Valleys with a barrier of under 15 meV between them count as one. Where two bands cross, the interpolation can make the crossing look like a valley.", "The sums count the calculated bands' states within 1.2 eV of the band edges, with BoltzTraP2's limit on the Fermi function's argument (fd._FD_XMAX) set to 60. For the second set, our script finds the mean squared velocity at each energy in bins of 0.005 meV, on up to eight randomly shifted k-meshes.", "BoltzTraP2 interpolated the bands from 419 k-points that symmetry leaves distinct, and misses further points near the edges by about 2 meV. The crystal's lattice planes lie up to 9.1 Å apart, so each k-point near a band edge was put on a line of 16 across the zone, at right angles to those planes. As a check, the sums were repeated with lines of half as many, and with a Fourier series that is smoother from one line to the next, each time with other random shifts. That changes the given tables of Seebeck coefficients and conductivities by 2% or less, with a coefficient's size taken as at least 86 μV/K and at most 500.", "The highest power factor is sought among the dopings of 10¹⁷ to 10²¹ per cm³ that give the coefficient the carriers' own sign, and leave the Fermi level within 0.5 eV of the gap. At 300, 600 and 900 K it is still rising at one of those limits."]}, "run_times": {"this_property": ["r²SCAN+SOC single point with band energies, 7 runs (18 atoms, 48 k-points): from 4 s (bands at 9 k-points) to 43 s (bands at 82 k-points) on 16 vCPUs, summing to 1.7 min.", "Gaussian-process model of a hybrid's correction to the bands, 3 runs: 1 to 2 s each on 4 vCPUs (AMD EPYC), summing to 4 s.", "HSE06+SOC single point with band energies, 3 runs (18 atoms, 32 k-points, light settings): from 80 s (bands at 12 k-points) to 4.7 min (bands at 9 k-points) on 16 vCPUs, summing to 9.9 min.", "r²SCAN+SOC single point with band energies, 3 runs (18 atoms, 48 k-points, bands at 86 k-points): 41 to 69 s each on 16 vCPUs (Intel Xeon), summing to 2.5 min.", "BoltzTraP2, band interpolation and Boltzmann transport, 3 runs (18 atoms, 16 bands): from 34 s to 38 s (both of those: 419 irreducible k-points) on 4 vCPUs (AMD EPYC), summing to 1.8 min.", "BoltzTraP2, band interpolation and search for valleys (18 atoms, 16 bands, 167 irreducible k-points): 5 s on 4 vCPUs (AMD EPYC).", "Together these used 3.9 vCPU-hours."]}}